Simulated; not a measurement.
{"series": "Knocking Cl, kicked with any ligands of its own, off bare cubic TaN(100), along the normal, after a modification (1 in the cell, or 1.3 per nm²)", "what_changes": "the modifier, and with it the site", "about": "These values are gathered from the members' own records, and the series may have further members that aren't given here. A pair of members is compared in the methods that have both. The methods disagree on it if two put it in opposite orders, each by more than any stated margin, and it's otherwise too close to tell if one is within that margin. Signs are counted likewise. A percentage is null where the mean size is within the margin. Agreement between methods doesn't show that they're right.", "quantities": [{"quantity": "the least kick that takes it off, in eV", "methods_and_checks": ["Molecular dynamics in r²SCAN in VASP, on few k-points, with each threshold found to within 3%. Where surfaces are compared, each has one site, chosen for its few bonds to the host, and beside a foreign atom if any is. It needn't be the easiest site. A group's atoms all get the same velocity, and the threshold for a recoil of just one of them could be quite different. A sample was searched again in other functionals. Three thresholds in r²SCAN were checked against electron-beam damage. A threshold's largest part is the energy to free an atom, which was checked by 24 elements' cohesive energies, without zero-point or spin–orbit terms. In r²SCAN those are a mean of 0.36 eV (6%) off, and the differences between elements 0.51 eV (25%), of which 94% have the right sign. The three thresholds meet the marks that were set beforehand, and those differences miss theirs, of 20%. Neither check has a surface of this sort, so it's unchecked."], "members": [{"member": "N replaced by 3 Cl: Cl from atom 63, with 1 bond to Ta", "note": "Its own record lists doubts.", "r²SCAN": 4.51}, {"member": "added Cl: Cl from atom 64, with 1 bond to Ta", "note": "Its own record lists doubts.", "r²SCAN": 4.53}]}, {"quantity": "the frozen removal energy, in eV", "methods_and_checks": ["In VASP, on few k-points. The energy to take the kicked atoms far away with every atom frozen, theirs and the slab's, as single points on the r²SCAN structure. The slab and the free atoms are each neutral, and each the lowest that a few starting spins led to. The other methods start from r²SCAN's electronic states, and only rVV10 has long-range dispersion. Nothing relaxes, so it's more than a desorption energy. It can't be measured."], "members": [{"member": "N replaced by 3 Cl: Cl from atom 63, with 1 bond to Ta", "note": "Its own record lists doubts.", "r²SCAN": 4.57, "r²SCAN+rVV10": 4.72, "PBEsol": 4.59, "RPBE": 4.1}, {"member": "added Cl: Cl from atom 64, with 1 bond to Ta", "note": "Its own record lists doubts.", "r²SCAN": 4.68, "r²SCAN+rVV10": 4.81, "PBEsol": 4.7, "RPBE": 4.26}], "agreement": {"margin": 0.1, "all methods": {"on_each_member's_sign": {"agree": 2, "disagree": 0}, "on_each_pair's_order": {"agree": 0, "disagree": 0, "too_close_to_tell": 1}}, "r²SCAN+rVV10 against r²SCAN": {"on_each_member's_sign": {"agree": 2, "disagree": 0}, "on_each_pair's_order": {"agree": 0, "disagree": 0, "too_close_to_tell": 1}, "mean_difference": 0.14, "mean_absolute_difference_as_percent_of_the_mean_size": 3.0, "mean_absolute_difference_in_changes_between_members_as_percent_of_their_mean_size": 18.2}, "PBEsol against r²SCAN": {"on_each_member's_sign": {"agree": 2, "disagree": 0}, "on_each_pair's_order": {"agree": 1, "disagree": 0}, "mean_difference": 0.02, "mean_absolute_difference_as_percent_of_the_mean_size": 0.4, "mean_absolute_difference_in_changes_between_members_as_percent_of_their_mean_size": 0.0}, "RPBE against r²SCAN": {"on_each_member's_sign": {"agree": 2, "disagree": 0}, "on_each_pair's_order": {"agree": 1, "disagree": 0}, "mean_difference": -0.445, "mean_absolute_difference_as_percent_of_the_mean_size": 9.6, "mean_absolute_difference_in_changes_between_members_as_percent_of_their_mean_size": 45.5}}}]}